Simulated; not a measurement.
{"formula": "Gd3Sc5O12", "space_group": "Ia-3d", "property": "relaxed structure and formation energy", "method": {"name": "r²SCAN", "program": "dft", "known_error": "On oxides and halides in our tests, it missed measured formation enthalpies by 0.07 eV per atom and volumes by 1% on average. Its competing phases and elements may have used any of our builds. Put on one zero, their energies agreed within 0.13 meV per atom in nine of ten, but about one magnetic run in fifty ended in another state."}, "notes": ["A learned potential took the relaxation's first steps, and DFT finished it. No distortion of lower symmetry was looked for, except any that an order of spins or orbitals brings, so the crystal may be unstable against one.", "The hull is built from a list of measured and predicted phases of these elements, in the same method. Most of those were relaxed by a learned potential and then loosely by DFT, which in a few left the potential's cell as it was.", "In our tests the cohesive energies of 22 transition metals missed by 0.4 eV per atom on average, and a compound carries its elements' errors in proportion.", "A label such as Sc1 counts that element's sites, in the structure's order.", "The formation energy is relative to ferromagnetic hcp Gd, hcp Sc (ferromagnetic in r²SCAN, unlike the real metal; the moments lower that metal by about 40 meV per Sc atom) and O₂ molecules.", "Our list of phases has no other structure of this formula, so none was compared.", "The gap in r²SCAN is typically 20 to 30% too narrow, by our tests.", "r²SCAN can choose the wrong magnetic order, or give one to a crystal that really has none."], "caution": "Some of these results are doubtful; see the notes after them.", "structure": {"cell": {"a": 12.865}, "sites": [["Gd", "24c", 0.125, 0, 0.25], ["Sc", "16a", 0, 0, 0], ["Sc", "24d", 0.375, 0, 0.25], ["O", "96h", 0.0248, 0.059, 0.6516]], "relaxed_in": "r²SCAN", "before_relaxation": {"source": "a calculated one from the Alexandria database", "space_group": "Ia-3d", "cell": {"a": 12.962}, "sites": [["Gd", "24c", 0.125, 0, 0.25], ["Sc", "16a", 0, 0, 0], ["Sc", "24d", 0.375, 0, 0.25], ["O", "96h", 0.0247, 0.0588, 0.6517]]}}, "values": {"formation_energy_eV_per_atom": -3.724, "energy_above_hull_meV_per_atom": 91, "cohesive_energy_eV_per_atom": 7.04, "band_gap_eV": 4.39, "gap_is_direct": false, "least_direct_gap_eV": 4.41, "density_g_per_cm3": 5.54, "volume_Å3_per_atom": 13.31, "magnetic_order": "antiferromagnetic", "kind_of_order_is_decided_in_this_method": false, "net_moment_μB_per_formula_unit": 0.0, "dimensions_of_bonding": 3, "is_polar": false, "nearest_neighbours_Å": {"Sc–O": 1.96, "Gd–O": 2.43}, "neighbours": {"Gd": "8 O (4 at 2.43 and 4 at 2.50 Å)", "Sc1": "6 O at 2.12 Å [ScO₆ octahedron, angles 82 to 98°]", "Sc2": "4 O at 1.96 Å [ScO₄ tetrahedron, angles 98 to 116°]", "O": "2 Sc at 1.96 and 2.12 Å (124° apart) and 2 Gd at 2.43 and 2.50 Å"}, "shortest_distances_of_other_pairs_Å": {"Gd–Sc": 3.22, "Sc–Sc": 3.6, "Gd–Gd": 3.94}, "lowest_mixture_of_other_formulas": [{"formula": "GdScO3", "space_group": "Pnma", "share_of_atoms": 0.75, "formation_energy_eV_per_atom": -3.801, "structure_is_from": "the Materials Project"}, {"formula": "Sc2O3", "space_group": "Ia-3", "share_of_atoms": 0.25, "formation_energy_eV_per_atom": -3.857, "structure_is_from": "the Materials Project"}], "energy_above_that_mixture_meV_per_atom": 91}, "notes_on_the_results": {"notes": ["The lowest orders that were compared lie within 1 meV per magnetic atom of each other, so in this method the crystal would order only below about 10 K, if at all, unless other pairs of spins couple more strongly.", "Through its 8 O, Gd shares edges with 4 Gd and 6 Sc, and corners with 4 Sc. Through its 6 O, Sc1 shares edges with 6 Gd, and corners with 6 Sc (Sc–O–Sc 124°). Through its 4 O, Sc2 shares edges with 2 Gd, and corners with 4 Gd and 4 Sc (Sc–O–Sc 124°).", "The magnetic order is undecided, since the lowest states are too close to rank with confidence.", "The gap depends on the order: in r²SCAN and on the same k-points, another state, with a net moment of 7.0 μB per formula unit, has a gap that is 0.07 eV narrower.", "The band gap is indirect, from a point near k = (0.42, 0, 0) to Γ. At their nearest, the two edges' k-points lie 0.21 Å⁻¹ apart. The least direct gap lies at Γ. Here k is in the reciprocal axes of the conventional cell."]}, "run_times": {"relaxation_and_ground_state": ["The learned potential PET-OMat, first guess at the structure, which DFT may not use (80 atoms): 8 s on 4 vCPUs (Intel Xeon).", "r²SCAN single point, 16 runs (80 atoms, spin-polarised): from 43 s to 5.4 min (both of those: 2×2×2 k-mesh, light settings) on 4 vCPUs, summing to 31 min.", "r²SCAN single point, 9 runs (80 atoms, 2×2×2 k-mesh, spin-polarised, light settings): 15 to 75 s each on 16 vCPUs, summing to 6.7 min.", "r²SCAN single point, 4 runs (spin-polarised): from 4 s to 5 s (both of those: 80 atoms, 32 k-points) on one H100 GPU, summing to 20 s.", "r²SCAN relaxation (80 atoms, 2×2×2 k-mesh, spin-polarised, 5 steps): 28 s on 16 vCPUs (AMD EPYC).", "r²SCAN single point with band energies (80 atoms, 32 k-points, bands at 18 k-points, spin-polarised): 7 s on one H100 GPU.", "r²SCAN single point with band energies (80 atoms, 32 k-points, bands at 26 k-points, spin-polarised): 4.2 min on 16 vCPUs (Intel Xeon).", "Together these used 5.1 vCPU-hours and 27 s of an H100."]}}